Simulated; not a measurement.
{"material": "amorphous SiO₂/largely crystalline HfO₂ with an oxide layer of 75% Ti and 25% W", "family": "dipole layers between amorphous silica and largely crystalline hafnia", "design": {"dopant": "W", "codopant": "Ti", "share": 75}, "added_cations_1e14_per_cm2": {"Ti": 5.44, "W": 1.81}, "method": "Learned potentials made this structure. NEP89 quenched the two films, and PET-MAD relaxed them, and then, with every mass set to 25 u, melted the middle of the stack at 5000 K, held it at 3200 K for 4.5 ps, cooled it to 1400 K in 9 ps and then to 100 K, and relaxed it. r²SCAN at 500 eV (PAW, Γ point, dipole correction) then relaxed it for up to 12 steps, towards 0.12 eV/Å. Atoms tagged 0 stayed where the potentials put them, and those tagged 2 moved as one body. The undoped stacks' and crystalline oxides' values were calculated beforehand in the DFT code, with the same PAW files. A threshold shift is the vacuum step of a blank, which is the same stack with a layer of HfO₂, less this stack's.", "check_against_measurements": "This method missed its check: for six elements, differences between mean shifts were 0.32 V off, where 0.25 was allowed and predicting no change gives 0.44. That supports a large change's direction, and not its size. The other quantities are unchecked. Measured with Ti alone, in other stacks: about +0.25 V for 1 nm of its oxide (Maeng et al., Applied Physics Letters 96, 082905, 2010). No measured shift was compared for W.", "limits": "There is no silicon channel, gate metal or fixed charge, and the layer was put at the interface by hand. The potentials have no explicit long-range electrostatics. PET-MAD's energies favour large dipoles more than r²SCAN's do, so it probably exaggerates differences between layers. The slab's free faces can set its gap. The melt's height is fixed by an assumed volume for each oxide, which the added thickness mostly repeats.", "note": "This is one small glass. Its step scatters from glass to glass by 0.6 to 1.2 V, depending on the layer, so only the mean of many is a prediction. A state's shares are as the DFT code divides it among the atoms, and another division would give other shares.", "zero_of_the_shifts": "The blank only adds HfO₂ to HfO₂, which should shift nothing, yet its vacuum step lies 0.26 ± 0.05 V from that of the stack with no layer, for an unknown cause. So the zero of these shifts is unsure by about that much, and those from the blank were mostly more negative than the measured ones. This layer's mean shift is negative from the blank and positive from the stack with no layer, so the calculation doesn't show which way it moves a threshold.", "threshold_shift_of_all_cells_V": {"mean": -0.244, "standard_error": 0.078, "cells": 125, "mean_from_the_stack_with_no_layer": 0.011}, "r2SCAN": {"vacuum_step_hafnia_less_silica_eV": -1.675, "slab_gap_eV": 3.103, "highest_filled_state_shares": {"O": 0.95, "Si": 0.0, "Hf": 0.05, "Ti": 0.0, "W": 0.0}, "lowest_empty_state_shares": {"O": 0.24, "Si": 0.0, "Hf": 0.02, "Ti": 0.62, "W": 0.12}, "threshold_shift_V": 0.083, "largest_force_left_eV_per_angstrom": 0.031, "dopants": {"Ti": {"effective_coordination_number": 4.41, "oxygen_bond_angstrom": 1.89, "share_of_its_oxygens_on_Si": 0.14, "share_of_its_oxygens_on_Hf": 0.5}, "W": {"effective_coordination_number": 4.86, "oxygen_bond_angstrom": 1.869, "share_of_its_oxygens_on_Si": 0.36, "share_of_its_oxygens_on_Hf": 0.18}}, "Si_O_Si_bridges": 45, "oxygens_on_one_Si": 6, "O_O_bonds": 0}, "structure_from_the_learned_potentials": {"cell_angstrom": [10.5, 10.5, 29.0], "elements": "O O O Si O O Si O O Si Si Si O O Si Si O Si O Si O Si Si Si O O Si O Si O O O Si Si O O Si O O Si O O Si O O O O O O O O O O Si O Si Si O O Si O O O O O O O O Si O O O O O O O Hf Hf Hf Hf Hf Hf O Hf O Hf O O O O Hf O Hf O O O Hf O O Hf O O O O O O Hf Hf O O O O Hf Hf O O O O O O O O O O Hf O O O O O Hf Hf Hf Hf O Hf O Hf O O O O O Hf Ti W W O O O O O Ti O O Ti Ti O O O O O O O Ti O O Ti O O", "tags": "10010000100000111011110111110010001010000100001011110011000110000111010121122221211111121222112222112211111121212121211121222121221122221212122111111111111111111111111111", "positions_angstrom": [[4.64, 3.004, 14.928], [1.394, 6.51, 7.266], [8.62, 4.161, 5.009], [0.532, 6.601, 10.786], [8.257, 10.079, 8.548], [5.277, 7.773, 5.48], [3.845, 8.242, 6.048], [9.301, 0.424, 6.447], [5.187, 8.528, 9.824], [4.896, 7.31, 8.759], [1.675, 0.043, 8.634], [8.517, 4.153, 8.136], [9.757, 8.275, 7.18], [2.667, 0.768, 7.597], [8.492, 10.046, 10.148], [7.148, 2.326, 10.845], [5.9, 2.076, 11.836], [6.628, 7.547, 6.334], [4.321, 6.067, 9.601], [0.869, 9.639, 11.254], [4.176, 1.896, 9.849], [7.541, 7.745, 12.048], [4.367, 3.67, 6.051], [4.836, 8.762, 11.396], [10.033, 10.122, 10.55], [9.919, 5.62, 11.465], [8.422, 5.077, 11.051], [0.86, 8.033, 11.474], [2.022, 5.938, 5.883], [6.277, 7.185, 7.901], [7.996, 8.647, 10.774], [3.202, 4.806, 5.917], [3.911, 0.792, 6.586], [8.727, 9.536, 7.098], [6.537, 2.694, 9.362], [3.847, 7.892, 7.652], [1.492, 9.904, 14.238], [3.892, 2.138, 5.628], [4.679, 3.568, 7.641], [0.535, 7.675, 7.986], [0.061, 2.708, 6.177], [8.058, 3.532, 11.466], [7.195, 4.681, 5.679], [7.486, 8.92, 6.266], [1.434, 8.998, 8.23], [0.747, 5.16, 5.166], [8.632, 7.766, 13.246], [3.81, 9.864, 5.806], [10.477, 6.997, 9.327], [7.863, 0.888, 10.771], [6.07, 8.371, 12.39], [4.419, 10.33, 11.638], [7.202, 4.192, 7.217], [10.064, 4.243, 5.828], [7.364, 6.186, 11.571], [3.511, 6.111, 11.035], [5.148, 2.332, 8.569], [7.341, 6.294, 5.618], [0.371, 0.977, 8.433], [4.443, 1.469, 11.42], [1.985, 10.352, 10.255], [2.702, 7.331, 5.294], [9.688, 4.899, 7.28], [8.979, 2.593, 8.253], [5.714, 4.137, 5.201], [1.945, 5.823, 10.746], [4.048, 4.887, 11.933], [8.328, 5.018, 9.448], [9.943, 1.676, 7.302], [3.692, 7.613, 11.68], [5.21, 1.019, 7.582], [0.907, 10.17, 12.783], [9.955, 0.872, 23.991], [8.208, 6.855, 18.415], [8.058, 4.334, 18.252], [1.206, 3.265, 21.976], [2.958, 4.682, 22.457], [1.206, 2.02, 23.563], [8.211, 7.264, 23.566], [9.878, 5.637, 18.477], [6.458, 4.683, 22.456], [8.234, 3.047, 19.875], [10.011, 1.865, 20.206], [8.205, 8.2, 19.931], [9.406, 5.471, 16.462], [2.755, 0.235, 18.4], [6.512, 4.441, 20.305], [8.217, 8.514, 21.984], [6.482, 0.085, 16.714], [1.207, 5.793, 22.176], [9.958, 9.928, 22.469], [1.209, 8.514, 21.983], [1.268, 2.974, 19.815], [2.889, 4.39, 20.303], [9.962, 8.561, 23.946], [2.957, 8.563, 23.939], [8.207, 2.017, 23.561], [2.955, 3.315, 23.932], [4.721, 10.164, 18.81], [6.498, 5.764, 18.683], [9.956, 3.313, 23.937], [4.706, 0.544, 22.173], [9.926, 9.634, 20.325], [8.321, 1.601, 18.39], [5.55, 2.28, 17.925], [3.068, 7.197, 19.677], [4.791, 8.442, 19.847], [2.766, 5.613, 18.458], [4.709, 5.797, 22.168], [1.16, 4.369, 18.329], [6.455, 3.314, 23.927], [5.662, 7.73, 17.962], [2.955, 9.931, 22.466], [6.566, 0.552, 18.786], [2.962, 6.12, 23.985], [6.449, 1.939, 20.254], [8.209, 0.541, 22.177], [1.047, 6.959, 17.99], [5.187, 8.437, 15.49], [2.746, 9.665, 20.247], [2.957, 0.874, 23.988], [9.886, 4.4, 20.213], [1.205, 0.542, 22.178], [4.704, 3.27, 21.973], [6.456, 9.932, 22.465], [8.098, 9.509, 18.326], [6.459, 6.12, 23.984], [6.385, 7.12, 20.242], [8.213, 3.265, 21.975], [8.21, 5.794, 22.173], [9.923, 0.437, 18.763], [4.776, 3.16, 19.783], [4.705, 2.02, 23.557], [4.71, 7.267, 23.563], [9.958, 6.118, 23.989], [9.958, 4.68, 22.461], [2.195, 4.134, 14.091], [1.209, 7.265, 23.568], [3.142, 1.943, 19.608], [6.46, 8.562, 23.937], [4.638, 4.802, 18.509], [4.708, 8.519, 21.981], [6.454, 0.874, 23.986], [1.178, 8.221, 19.828], [5.707, 1.905, 16.073], [3.931, 10.06, 15.402], [3.772, 3.88, 13.554], [4.569, 5.552, 14.306], [3.282, 6.355, 16.629], [10.023, 7.084, 20.065], [3.832, 0.915, 16.676], [8.046, 7.991, 15.843], [9.105, 6.88, 14.83], [0.539, 9.733, 15.539], [1.084, 1.503, 18.276], [1.372, 8.21, 16.364], [6.773, 8.762, 16.791], [3.031, 9.164, 16.966], [7.232, 2.817, 15.767], [5.254, 0.457, 14.632], [8.083, 5.358, 14.415], [0.416, 7.179, 15.231], [3.502, 2.312, 12.454], [0.924, 9.47, 18.224], [7.821, 4.569, 16.005], [6.305, 5.592, 16.524], [2.61, 0.563, 14.483], [4.822, 6.534, 15.741], [6.576, 9.645, 20.371], [2.598, 8.681, 14.578]]}, "structure_after_r2SCAN": {"cell_angstrom": [10.5, 10.5, 29.0], "elements": "O O O Si O O Si O O Si Si Si O O Si Si O Si O Si O Si Si Si O O Si O Si O O O Si Si O O Si O O Si O O Si O O O O O O O O O O Si O Si Si O O Si O O O O O O O O Si O O O O O O O Hf Hf Hf Hf Hf Hf O Hf O Hf O O O O Hf O Hf O O O Hf O O Hf O O O O O O Hf Hf O O O O Hf Hf O O O O O O O O O O Hf O O O O O Hf Hf Hf Hf O Hf O Hf O O O O O Hf Ti W W O O O O O Ti O O Ti Ti O O O O O O O Ti O O Ti O O", "tags": "10010000100000111011110111110010001010000100001011110011000110000111010121122221211111121222112222112211111121212121211121222121221122221212122111111111111111111111111111", "positions_angstrom": [[4.324, 3.16, 14.943], [1.394, 6.51, 7.266], [8.62, 4.161, 5.009], [0.505, 6.618, 10.805], [8.257, 10.079, 8.548], [5.277, 7.773, 5.48], [3.845, 8.242, 6.048], [9.301, 0.424, 6.447], [5.157, 8.531, 9.826], [4.896, 7.31, 8.759], [1.675, 0.043, 8.634], [8.517, 4.153, 8.136], [9.757, 8.275, 7.18], [2.667, 0.768, 7.597], [8.464, 10.061, 10.136], [7.139, 2.333, 10.852], [5.89, 2.03, 11.83], [6.628, 7.547, 6.334], [4.297, 6.068, 9.58], [0.828, 9.631, 11.224], [4.167, 1.901, 9.841], [7.453, 7.777, 12.016], [4.367, 3.67, 6.051], [4.774, 8.766, 11.387], [10.02, 10.002, 10.428], [9.87, 5.655, 11.478], [8.382, 5.108, 11.042], [0.85, 8.035, 11.524], [2.022, 5.938, 5.883], [6.277, 7.185, 7.901], [7.879, 8.707, 10.766], [3.202, 4.806, 5.917], [3.911, 0.792, 6.586], [8.727, 9.536, 7.098], [6.534, 2.685, 9.364], [3.847, 7.892, 7.652], [1.226, 10.091, 14.196], [3.892, 2.138, 5.628], [4.679, 3.568, 7.641], [0.535, 7.675, 7.986], [0.061, 2.708, 6.177], [8.003, 3.574, 11.475], [7.195, 4.681, 5.679], [7.486, 8.92, 6.266], [1.434, 8.998, 8.23], [0.747, 5.16, 5.166], [8.543, 7.831, 13.205], [3.81, 9.864, 5.806], [10.478, 7.019, 9.34], [7.938, 0.939, 10.778], [5.983, 8.364, 12.406], [4.361, 10.332, 11.632], [7.202, 4.192, 7.217], [10.064, 4.243, 5.828], [7.308, 6.225, 11.517], [3.472, 6.117, 10.996], [5.148, 2.332, 8.569], [7.341, 6.294, 5.618], [0.371, 0.977, 8.433], [4.421, 1.467, 11.408], [1.969, 10.35, 10.261], [2.702, 7.331, 5.294], [9.688, 4.899, 7.28], [8.979, 2.593, 8.253], [5.714, 4.137, 5.201], [1.905, 5.818, 10.744], [4.037, 4.884, 11.87], [8.325, 5.023, 9.442], [9.943, 1.676, 7.302], [3.635, 7.612, 11.655], [5.21, 1.019, 7.582], [0.719, 10.27, 12.705], [9.634, 1.068, 23.917], [7.904, 7.065, 18.343], [7.746, 4.545, 18.19], [0.885, 3.462, 21.902], [2.638, 4.879, 22.383], [0.885, 2.216, 23.489], [7.891, 7.461, 23.492], [9.581, 5.845, 18.426], [6.137, 4.88, 22.382], [7.912, 3.25, 19.806], [9.691, 2.071, 20.137], [7.896, 8.402, 19.86], [9.119, 5.663, 16.408], [2.449, 0.447, 18.341], [6.209, 4.638, 20.237], [7.896, 8.71, 21.91], [6.149, 0.258, 16.668], [0.887, 5.989, 22.102], [9.638, 10.125, 22.395], [0.888, 8.711, 21.909], [0.954, 3.18, 19.74], [2.567, 4.592, 20.229], [9.641, 8.757, 23.872], [2.636, 8.759, 23.865], [7.886, 2.214, 23.487], [2.634, 3.512, 23.858], [4.402, 10.377, 18.79], [6.194, 5.967, 18.623], [9.635, 3.51, 23.863], [4.386, 0.741, 22.099], [9.616, 9.839, 20.247], [7.994, 1.804, 18.33], [5.234, 2.485, 17.875], [2.774, 7.401, 19.62], [4.482, 8.633, 19.78], [2.467, 5.817, 18.401], [4.388, 5.993, 22.094], [0.851, 4.576, 18.264], [6.134, 3.51, 23.853], [5.387, 7.967, 17.923], [2.634, 10.127, 22.392], [6.249, 0.744, 18.736], [2.641, 6.316, 23.911], [6.134, 2.133, 20.195], [7.888, 0.737, 22.103], [0.765, 7.164, 17.965], [4.882, 8.616, 15.437], [2.403, 9.876, 20.171], [2.636, 1.071, 23.914], [9.572, 4.602, 20.145], [0.884, 0.739, 22.104], [4.384, 3.467, 21.899], [6.136, 10.128, 22.391], [7.796, 9.714, 18.258], [6.138, 6.317, 23.91], [6.075, 7.313, 20.183], [7.892, 3.462, 21.901], [7.889, 5.99, 22.099], [9.602, 0.654, 18.693], [4.468, 3.359, 19.712], [4.385, 2.217, 23.483], [4.389, 7.463, 23.489], [9.637, 6.315, 23.915], [9.638, 4.876, 22.387], [1.926, 4.18, 13.796], [0.888, 7.462, 23.494], [2.831, 2.153, 19.537], [6.139, 8.759, 23.863], [4.343, 5.013, 18.464], [4.387, 8.715, 21.907], [6.134, 1.07, 23.912], [0.864, 8.428, 19.763], [5.425, 2.081, 16.033], [3.664, 10.24, 15.36], [3.558, 3.934, 13.454], [4.239, 5.649, 14.241], [3.027, 6.512, 16.583], [9.709, 7.286, 20.006], [3.551, 1.09, 16.628], [7.775, 8.187, 15.762], [8.878, 7.028, 14.846], [0.246, 9.976, 15.481], [0.774, 1.705, 18.226], [1.064, 8.475, 16.372], [6.496, 8.938, 16.731], [2.74, 9.336, 16.944], [6.947, 2.996, 15.73], [4.963, 0.647, 14.558], [7.787, 5.521, 14.381], [0.154, 7.383, 15.267], [3.459, 2.326, 12.413], [0.592, 9.667, 18.134], [7.512, 4.751, 15.955], [6.0, 5.81, 16.461], [2.342, 0.749, 14.442], [4.512, 6.687, 15.622], [6.275, 9.839, 20.301], [2.314, 8.866, 14.568]]}, "run_times": ["melt and quench of 2 cells with the learned potential PET-MAD, 64 runs (170 atoms): 3,708 to 6,446 s each on 4 vCPUs (AMD EPYC).", "r²SCAN relaxation, 128 runs (170 atoms): 111 to 1,023 s each on 16 vCPUs (AMD EPYC, Intel Xeon).", "HSE06 single point, 4 runs (170 atoms): 633 to 946 s each on 16 vCPUs (AMD EPYC, Intel Xeon)."]}